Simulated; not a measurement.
{"formula": "K2MnI2Br2", "space_group": "C2/m", "property": "band gap", "method": {"name": "HSE06, without phonons or spin–orbit coupling, but for the values that name the coupling", "program": "dft"}, "notes": ["Whether the gap is direct is judged in the zone of the magnetic cell, which is twice as large as the crystal's primitive cell and folds its bands.", "Excitations within a partly filled d shell can absorb light far below this gap.", "That is with the moments along c, and is only an estimate, since a magnet's band edges may be other states in the two methods.", "The remaining notes are on the crystal's structure and ground state.", "r²SCAN+U+rVV10 can choose the wrong magnetic order, or give one to a crystal that really has none."], "structure": {"cell": {"a": 16.08, "b": 4.369, "c": 8.055, "beta": 119.77}, "sites": [["K", "4i", 0.153, 0, 0.6133], ["Mn", "2a", 0, 0, 0], ["I", "4i", 0.4747, 0, 0.2286], ["Br", "4i", 0.1823, 0, 0.2353]], "relaxed_in": "r²SCAN+U+rVV10 (U = 1.7 eV on Mn)", "starting_structure": "a calculated one from the Alexandria database"}, "values": {"band_gap_eV": 4.17, "gap_type": "indirect", "least_direct_gap_eV": 4.3, "band_gap_with_spin_orbit_eV": 4.04, "sizes_of_the_largest_moments_within_atomic_spheres_μB": {"Mn": 4.5}}, "ground_state": {"method": "r²SCAN+U+rVV10", "program": "dft", "energy_above_hull_meV_per_atom": 52, "band_gap_eV": 3.62, "band_gap_with_spin_orbit_eV": 3.49, "magnetic_order": "antiferromagnetic"}, "notes_on_the_results": {"notes": ["The gap with spin–orbit coupling is HSE06's, less the 0.13 eV that the coupling takes from the gap in r²SCAN+U+rVV10 on this structure."], "on_the_method": {"known_error": "We have no test on such salts of divalent manganese, and in our tests on ten ionic halides without moments, to which it gave 4 to 6 eV, HSE06 was 1.1 to 2.6 eV narrower than the measured band gap."}}, "run_times": {"this_property": ["HSE06 single point with band energies (14 atoms, 18 k-points, bands at 7 k-points, spin-polarised): 69 s on 16 vCPUs (Intel Xeon)."]}}